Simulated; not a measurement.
{"what": "The passage of one Mg atom through monolayer 1T-HfSe₂ with no defect.", "series": ["Metals through monolayer 1T-HfSe₂ with no defect (the metal changes)", "Mg through openings in monolayer 1T-HfSe₂ (the opening changes)", "Mg through sheets with no defect (the sheet changes)"], "method": "Plane-wave PAW DFT in our DFT code, with a smooth cutoff about 450 eV, Gaussian smearing of 0.01 eV, a dipole correction and a search for lower electronic states at each minimum and top. Structures, and every value that names no other method, are from r²SCAN+rVV10 on Γ alone, at its own lattice constant. The values of HSE06+rVV10, rev-vdW-DF2, RPBE are single points at those structures, and not their own minima or saddles. HSE06's rVV10 has our DFT code's own fitted damping. RPBE has no dispersion. Each value under energies includes the change that r²SCAN+rVV10 gave on a Γ-centred 3×3 k-mesh. The periodic cell is neutral, with one guest, and the sheet free-standing, with no substrate, metal film or field. Energies are static, with no zero-point or thermal terms, and with collinear spin and no spin–orbit coupling.", "search": "The learned potential PET-MAD-S 1.6 proposed the structures: it dropped the atom on up to ten spots of each face (or of one, where they're alike) and put it at 16 random places in the sheet, all within 2.5 Å of the cell's middle, and relaxed 14 ways through, of which 1 had its minima relaxed in DFT. The minima and tops given here were then relaxed in r²SCAN+rVV10, with every atom free and the cell fixed, the tops by a climbing elastic band. The atom was also dropped on any of the usual sites that those lacked in r²SCAN+rVV10 itself. The path is the lowest over all those hops, which may be joined through copies by symmetry. Hops that looked far lower than the highest weren't climbed. No path was tried on which the atom stays behind in place of one of the sheet's, so a lower route may exist. The landings and the path were chosen on the coarser k-mesh. In choosing the deepest minimum, one more within 0.15 eV of the lowest was also compared on the finer one.", "lab_check": "The barriers are unchecked, as we found no measured one for a metal's passage through a known opening. Against related measurements, mostly on supported sheets or bulk crystals, r²SCAN+rVV10 missed two of our marks. Taking a top under the free atom's energy plus 0.3 eV as passable, it gave 4 of 5 reported outcomes (3 of them inferred with DFT's help), but not the only one that was blocked, Au at bilayer silica. For K on graphene it gave a binding 46% (0.46 eV) stronger, and a height just over 7% lower, than those on graphite, against marks of 25% and 7%. It met our marks on 6 bond lengths in graphene's holes (1.2% off on average; 4 are EXAFS fits of N-doped carbon powders) and on adatoms' sites and magnetism (5 of 6 right, but not Co's site).", "known_errors": "The search can miss a lower path or minimum. A second one, with other random starts and twice the effort, moved 5 of 58 random cases' barriers by over 0.1 eV: one down by 0.4 eV (53%), and four up by 8 to 14%. Another learned potential led DFT to a barrier over 0.1 eV lower in 2 of 27 (by 4 to 5%), and to such a deeper minimum in 1 of 28 (by 7% of its binding). Cells about twice as large moved 10 barriers by 0.05 eV on average (1.5% of their mean, but 45% of the smallest), and their binding energies by up to 7%, though the cases that depend most on the k-mesh weren't among them. In 4 cases VASP, on the same structures, differed by up to 0.02 eV in the barrier (at most 8%) and up to 0.13 eV in the binding energy (29% of that one).", "definitions": "A minimum counts if the guest has pulled none of the sheet's atoms from its place, or else only where no other was found. A landing is the lowest such one that an atom dropped from that side relaxed into, which can lie within the sheet, or at which the proposed paths stopped at over 2.1 Å from the middle on that side, if the way from there has the same top. A barrier is the path's top over that landing, so it leaves out the energy to get away again afterwards. The binding energy is the free atom's and the empty sheet's, less that of the deepest minimum that counts, which needn't lie on the path. A height is over the sheet's middle plane, as that lies about the atom. The solid metal is hcp Mg.", "doubts": ["Some of these results are doubtful; see the notes after them."], "empty_sheet": {"cell": "Hf16Se32", "unstrained_lattice_constant_A": 3.755, "faces_are_alike": true, "widest_straight_channel_radius_to_the_nuclei_A": 1.24, "cell_moment_muB": {"r²SCAN+rVV10": 0.0, "HSE06+rVV10": 0.0, "rev-vdW-DF2": 0.0, "RPBE": 0.0}, "highest_filled_and_lowest_empty_level_from_the_upper_vacuum_eV": {"r²SCAN+rVV10": [-5.88, -4.96], "HSE06+rVV10": [-6.13, -4.84]}}, "free_atom_moment_muB": {"r²SCAN+rVV10": 0.0, "HSE06+rVV10": 0.0, "rev-vdW-DF2": 0.0, "RPBE": 0.0}, "energies": {"barrier_from_above_eV": {"r²SCAN+rVV10": 3.23, "HSE06+rVV10": 3.14, "rev-vdW-DF2": 2.76, "RPBE": 2.61}, "binding_energy_eV": {"r²SCAN+rVV10": 1.3, "HSE06+rVV10": 1.08, "rev-vdW-DF2": 1.09, "RPBE": 0.79}, "top_over_the_free_atom_eV": {"r²SCAN+rVV10": 1.92, "HSE06+rVV10": 2.05, "rev-vdW-DF2": 1.67, "RPBE": 1.81}, "deepest_minimum_over_the_solid_metal_eV": {"r²SCAN+rVV10": 0.51}, "top_over_the_solid_metal_eV": {"r²SCAN+rVV10": 3.73}}, "agreement": {"barrier_from_above": "The 4 functionals span 0.62 eV (19% of r²SCAN+rVV10's value), and agree on the sign.", "binding_energy": "The 4 functionals span 0.51 eV (39% of r²SCAN+rVV10's value), and agree on the sign.", "top_over_the_free_atom": "The 4 functionals span 0.38 eV (20% of r²SCAN+rVV10's value), and agree on the sign."}, "rates": {"about": "log₁₀ of the passages a second of an atom at the upper landing, by Arrhenius's law with an assumed, and not calculated, attempt frequency of 10¹³ per second. It leaves out getting away on the far side, and the atom's leaving by easier ways.", "at_100_C": {"r²SCAN+rVV10": -30.6, "HSE06+rVV10": -29.4, "rev-vdW-DF2": -24.3, "RPBE": -22.3, "spread_in_decades": 8.4}, "at_400_C": {"r²SCAN+rVV10": -11.2, "HSE06+rVV10": -10.5, "rev-vdW-DF2": -7.7, "RPBE": -6.5, "spread_in_decades": 4.6}}, "landing_from_above": {"height_A": 2.61, "nearest_neighbours_A": {"Se": [2.44, 2.44, 2.44]}, "guest_hirshfeld_moment_muB": 0.02, "guest_bader_charge_e": 1.65, "largest_move_of_a_sheet_atom_A": 0.13, "cell_moment_muB": {"r²SCAN+rVV10": 2.0, "HSE06+rVV10": 2.0, "rev-vdW-DF2": 2.0, "RPBE": 2.0}, "about_the_moments": "On the finer k-mesh r²SCAN+rVV10 gives the cell 0.0 μB, so these moments, and the splitting of any levels, come partly from the coarser one.", "highest_filled_and_lowest_empty_level_from_the_upper_vacuum_eV": {"r²SCAN+rVV10": [-4.47, -4.4], "HSE06+rVV10": [-4.52, -4.28]}}, "top_of_the_path": {"height_A": 0.0, "nearest_neighbours_A": {"Se": [2.51, 2.52], "Hf": [2.77, 2.77, 3.33, 3.34]}, "guest_hirshfeld_moment_muB": 0.01, "guest_bader_charge_e": 1.62, "sheet_bonds_opened": ["Hf–Se from 2.67 to 4.56 Å", "Hf–Se from 2.67 to 4.56 Å"], "largest_move_of_a_sheet_atom_A": 1.22, "cell_moment_muB": {"r²SCAN+rVV10": 2.0, "HSE06+rVV10": 2.0, "rev-vdW-DF2": 2.0, "RPBE": 2.0}, "about_the_moments": "On the finer k-mesh r²SCAN+rVV10 gives the cell 1.11 μB, so these moments, and the splitting of any levels, come partly from the coarser one.", "highest_filled_and_lowest_empty_level_from_the_upper_vacuum_eV": {"r²SCAN+rVV10": [-5.04, -4.84], "HSE06+rVV10": [-5.09, -4.72]}, "energy_of_bending_the_sheet_alone_eV": 3.86}, "path": {"about": "From above to below, in r²SCAN+rVV10, without the finer mesh. Energies count from the landing from above, and the images' include the smearing's entropy.", "steps": [{"minimum_eV": 0.0, "height_A": 2.61, "nearest_neighbours_A": {"Se": [2.44, 2.44, 2.44]}}, {"hop": "climbed", "top_eV": 2.7, "images_height_A": [2.61, 2.32, 1.56, 0.87, 0.0, -0.87, -1.51, -2.31, -2.61], "images_eV": [0.0, 0.44, 1.22, 2.26, 2.7, 2.26, 1.29, 0.45, 0.0], "images_cell_moment_muB": [2.0, 2.0, 2.0, 2.0, 2.0, 2.0, 2.0, 2.0, 2.0]}, {"minimum_eV": 0.0, "height_A": -2.61, "nearest_neighbours_A": {"Se": [2.44, 2.44, 2.44]}}]}, "structures": {"about": "Cartesian positions in Å, from r²SCAN+rVV10, of the guest and of 24 of the sheet's atoms about its way.", "cell": [[15.019, 0.0, 0.0], [-7.51, 13.007, 0.0], [0.0, 0.0, 17.0]], "empty": ["Hf -0.94 1.63 0.00", "Se 0.94 0.54 1.56", "Se -0.94 -0.54 -1.55", "Se -0.94 3.79 1.56", "Se -2.82 2.71 -1.56", "Hf 0.94 -1.63 0.00", "Se 2.82 -2.71 1.55", "Se 0.94 -3.79 -1.56", "Hf 2.81 1.63 0.00", "Se 4.69 0.54 1.56", "Se 2.82 -0.54 -1.56", "Hf 0.94 4.88 0.00", "Se 2.82 3.79 1.55", "Se 0.94 2.71 -1.56", "Hf 4.69 -1.62 0.00", "Se 4.69 2.71 -1.56", "Se -4.69 -2.71 1.56", "Hf -4.69 1.62 0.00", "Se -2.82 0.54 1.56", "Se -4.69 -0.54 -1.56", "Hf -0.94 -4.88 0.00", "Hf -2.82 -1.62 0.00", "Se -0.94 -2.71 1.56", "Se -2.82 -3.79 -1.55"], "landing_from_above": ["Mg -0.94 -0.54 2.61", "Hf -0.94 1.71 -0.09", "Se 0.99 0.57 1.59", "Se -0.93 -0.54 -1.53", "Se -0.94 3.78 1.56", "Se -2.84 2.71 -1.55", "Hf 1.01 -1.66 -0.09", "Se 2.80 -2.70 1.56", "Se 0.92 -3.82 -1.55", "Hf 2.91 1.68 -0.02", "Se 4.69 0.54 1.58", "Se 2.82 -0.51 -1.57", "Hf 0.95 4.90 0.00", "Se 2.81 3.79 1.58", "Se 0.97 2.70 -1.57", "Hf 4.72 -1.63 0.00", "Se 4.73 2.73 -1.55", "Se -4.68 -2.70 1.55", "Hf -4.79 1.68 -0.02", "Se -2.86 0.56 1.59", "Se -4.70 -0.51 -1.56", "Hf -0.94 -5.00 -0.02", "Hf -2.89 -1.67 -0.10", "Se -0.94 -2.76 1.59", "Se -2.79 -3.82 -1.56"], "top_of_the_path": ["Mg 0.00 0.00 0.00", "Hf -1.08 2.35 0.97", "Se 0.85 0.95 2.17", "Se -0.85 -0.95 -2.17", "Se -1.01 4.48 2.18", "Se -2.61 2.78 -1.17", "Hf 1.08 -2.35 -0.97", "Se 2.61 -2.78 1.17", "Se 1.01 -4.48 -2.18", "Hf 2.79 1.76 0.52", "Se 4.70 0.41 1.70", "Se 2.66 -0.29 -1.39", "Hf 0.96 5.10 0.25", "Se 2.86 4.01 1.85", "Se 0.70 2.64 -0.95", "Hf 4.65 -1.63 -0.05", "Se 4.55 2.67 -1.31", "Se -4.55 -2.67 1.31", "Hf -4.64 1.63 0.05", "Se -2.66 0.29 1.39", "Se -4.70 -0.41 -1.70", "Hf -0.96 -5.10 -0.25", "Hf -2.79 -1.75 -0.52", "Se -0.69 -2.64 0.95", "Se -2.86 -4.01 -1.85"]}, "notes_on_the_results": {"doubts": ["The finer k-mesh moved r²SCAN+rVV10's binding energy from 1.57 to 1.30 eV, so it probably depends on the cell's size too. On that mesh the guest leaves a band partly filled, which at this coverage costs an energy that a lone atom wouldn't pay.", "The finer k-mesh moved r²SCAN+rVV10's barrier from 2.70 to 3.23 eV, so it probably depends on the cell's size too. On that mesh the guest leaves a band partly filled, which at this coverage costs an energy that a lone atom wouldn't pay."]}, "run_times": ["relaxation with r²SCAN+rVV10 in our DFT code (3 atoms): 8 s on 8 vCPUs (AMD EPYC).", "starting structures, relaxed by the learned potential PET-MAD-S 1.6 (48 atoms): 27 s on 4 vCPUs (AMD EPYC).", "r²SCAN+rVV10 relaxations in our DFT code, with searches for lower electronic states, 6 runs (48 to 49 atoms): 54 to 1,270 s each on 16 vCPUs (AMD EPYC, Intel Xeon).", "a search for resting places and paths, by the learned potential PET-MAD-S 1.6 (49 atoms): 488 s on 8 vCPUs (AMD EPYC).", "r²SCAN+rVV10 climbing elastic band in our DFT code, with a search for lower electronic states at its top (49 atoms): 1,033 s on 16 vCPUs (Intel Xeon).", "single points in our DFT code, with searches for lower electronic states, by r²SCAN+rVV10, rev-vdW-DF2, RPBE, 5 runs (1 to 49 atoms): 26 to 3,051 s each on 16 vCPUs (AMD EPYC, AMD EPYC 9755, Intel Xeon).", "HSE06+rVV10 single point in our DFT code, started from r²SCAN+rVV10's, with searches for lower electronic states, 3 runs (1 to 49 atoms): 22 to 63 s each on one H100.", "single points in our DFT code, with searches for lower electronic states, by r²SCAN+rVV10 (48 atoms): 56 s on 16 vCPUs (AMD EPYC).", "HSE06+rVV10 single point in our DFT code, started from r²SCAN+rVV10's, with searches for lower electronic states (48 atoms): 27 s on one H200.", "r²SCAN+rVV10 relaxation of the solid metal in our DFT code (2 atoms): 8 s on 8 vCPUs (AMD EPYC)."]}